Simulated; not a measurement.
{"conductor": "Rh (fcc)", "boundary": "Σ53 (720)[001] symmetric tilt boundary", "disorientation_deg": 31.9, "series": ["The resistance of grain boundaries in Rh (fcc): symmetric tilt about [001]", "The resistance of the Σ53 (720)[001] symmetric tilt boundary in cubic conductors"], "method": "Landauer transmission at zero bias between two semi-infinite perfect crystals, from plane-wave PAW DFT in our DFT code, in r²SCAN, PBEsol and LAK (the meta-GGA of Lebeda, Aschebrock and Kümmel), all on one structure. The junction's potential comes from a slab of 184 atoms, with about 15 Å or more of each crystal, k-points that span 38 Å or more, a Gaussian smearing of 0.1 eV and no search for lower electronic states. The program then solved that slab again with Fermi–Dirac occupations at 300 K, on k-points that it chose for an error of 1% in the resistance (210 inequivalent ones in r²SCAN, where the table of runs counts the first run's). Each crystal's potential comes from a bulk run of its own. The plane waves fade out smoothly around 450 eV in r²SCAN, 360 eV in PBEsol and 570 eV in LAK. The conductance per area, G, is averaged over the electrons' energies at 300 K, with the atoms at rest, and is summed over 264 inequivalent k-points in r²SCAN, which the program refined. With G₁ and G₂ the perfect crystals' ballistic conductances, the specific resistance is 1/G − (1/G₁ + 1/G₂)/2, a formula that takes the arriving electrons' directions to be randomised. 1 fΩ m² is 10⁻¹⁵ Ω m².", "structure_found_by": "The clean boundary is flat, ordered and at 0 K. 4,760 trials on interatomic potentials, ranked by the learned potential PET-MAD, proposed its forms. r²SCAN relaxed the best in a periodic bicrystal, whose boundaries are about 13 Å apart, and this is the lowest that ended soundly, or the simplest that ties with it. It was then set between two perfect crystals at r²SCAN's lattice, which were held at the offset of that bicrystal's grains, and r²SCAN relaxed the 19 Å between them again, in a slab with about 7 Å or more of each.", "tests": "On 15 ordered grain boundaries in 11 conductors, 25 Å of each crystal in the slab changed the resistance by at most 0.5%. Relaxing a region about 10 Å thicker around each of those boundaries changed its resistance by at most 2%. As a second code, SIESTA with TBtrans repeated 200 of our smaller ordered boundaries in PBEsol, on the same structures and by the same formula. Of those, 95 had a guest, and 183 were drawn at random. It gave no result on 2 more. Our DFT code's whole resistance differed from SIESTA's by a median 1.3%, and by at most 20%.", "lab_check": "This method missed its lab check. As a share of what measured polycrystals show for each boundary crossed, which is itself uncertain by up to twofold, the median resistance of clean coincidence boundaries was about 90% in Al, 20% in Cu and 20% in Ni. Against less certain measurements it was about 50% in Au and 80% in Mo. Aluminium's coherent twin resisted 9 times as much as in its one measurement, in each of two programs. Earlier studies by this method missed too, as real boundaries in bulk metals resisted more than the calculated ones.", "doubts": ["Some of these results are doubtful; see the notes after them."], "results": {"r²SCAN": {"specific_resistance_fOhm_m2": 0.458, "conductance_per_fOhm_m2": 1.134, "perfect_crystal's_ballistic_conductance_per_fOhm_m2": 2.36, "percent_of_channels_reflected": 52.0, "program's_estimate_of_the_k_sum's_error_in_the_conductance_percent": 0.9}, "PBEsol": {"specific_resistance_fOhm_m2": 0.469, "conductance_per_fOhm_m2": 1.118, "perfect_crystal's_ballistic_conductance_per_fOhm_m2": 2.35, "percent_of_channels_reflected": 52.4, "program's_estimate_of_the_k_sum's_error_in_the_conductance_percent": 0.8}, "LAK": {"specific_resistance_fOhm_m2": 0.441, "conductance_per_fOhm_m2": 1.162, "perfect_crystal's_ballistic_conductance_per_fOhm_m2": 2.39, "percent_of_channels_reflected": 51.3, "program's_estimate_of_the_k_sum's_error_in_the_conductance_percent": 0.9}}, "range_across_methods_as_percent_of_their_mean": 6.1, "resistivity_that_one_such_boundary_across_a_line_every_10_nm_would_add_uOhm_cm": {"r²SCAN": 4.58, "PBEsol": 4.69, "LAK": 4.41}, "copper_calculated_likewise": {"boundary": "Σ53 (720)[001] symmetric tilt boundary", "specific_resistance_fOhm_m2": {"r²SCAN": 0.139, "PBEsol": 0.138, "LAK": 0.143}, "this_boundary's_over_that": {"r²SCAN": 3.3, "PBEsol": 3.4, "LAK": 3.1}}, "the_boundary": {"about": "In r²SCAN, for the clean boundary in the periodic bicrystal. A bond joins atoms within 3.24 Å. An atom is disturbed if its neighbours lie, as a root mean square, over a tenth of the shortest bond from their places in either grain.", "lattice_constants_A": [3.801, 3.801, 3.801], "energy_J_m2": 1.679, "excess_volume_A3_per_A2": 0.35, "repeat's_area_A2": 52.6, "the_boundary's_plane_is": "no mirror or glide plane", "disturbed_atoms_per_nm2": 32.3, "net_bonds_missing_per_nm2": 20.9, "shortest_distances_A": {"bicrystal": {"Rh–Rh": 2.39}, "bulk": {"Rh–Rh": 2.69}}}, "its_electrons": {"method": "r²SCAN", "percent_reflected_at_0.15_eV_below_the_Fermi_level_at_it_and_0.15_eV_above": [53, 52, 51], "least_and_most_Bader_charge_e": {"between_the_crystals": {"Rh": [-0.06, 0.02]}, "in_the_lower_crystal": {"Rh": 0.0}}}, "structure": {"repeat_in_the_plane_A": [[3.8006, 0.0, 0.0], [-1.9003, 13.8345, 0.0]], "lower_crystal": {"fills_the_heights_below_A": 3.657, "vectors_A": [[-3.8006, 0.0, 0.0], [-1.9003, -13.8345, 0.0], [0.0, 6.0036, 0.261]], "atoms_A": [["Rh", 0.0, 7.743, 6.398]]}, "atoms_between_A": [["Rh", 0.0, 3.043, 3.795], ["Rh", 0.0, 9.046, 4.056], ["Rh", 1.9, 1.213, 4.31], ["Rh", 1.9, 7.223, 4.574], ["Rh", 1.9, 13.215, 4.835], ["Rh", 0.0, 5.4, 5.086], ["Rh", 0.0, 11.386, 5.365], ["Rh", 1.9, 3.572, 5.613], ["Rh", 1.9, 9.572, 5.883], ["Rh", 0.0, 1.734, 6.12], ["Rh", 0.0, 7.752, 6.389], ["Rh", 0.0, 13.729, 6.654], ["Rh", 1.9, 5.931, 6.94], ["Rh", 1.9, 11.907, 7.207], ["Rh", 0.0, 4.099, 7.42], ["Rh", 0.0, 10.074, 7.722], ["Rh", 1.9, 2.253, 7.926], ["Rh", 1.9, 8.274, 8.244], ["Rh", 0.0, 0.44, 8.465], ["Rh", 0.0, 6.481, 8.753], ["Rh", 0.0, 12.421, 9.016], ["Rh", 1.9, 4.637, 9.244], ["Rh", 1.9, 10.584, 9.575], ["Rh", 0.0, 2.815, 9.729], ["Rh", 0.0, 8.791, 10.133], ["Rh", 1.9, 0.925, 10.267], ["Rh", 1.9, 6.975, 10.602], ["Rh", 1.9, 12.917, 10.801], ["Rh", 0.0, 5.262, 11.064], ["Rh", 0.0, 11.115, 11.421], ["Rh", 1.9, 3.263, 11.512], ["Rh", 1.9, 9.185, 11.901], ["Rh", 0.0, 1.385, 11.932], ["Rh", 1.9, 5.74, 13.058], ["Rh", 0.0, 3.883, 13.091], ["Rh", 1.9, 11.822, 13.093], ["Rh", 0.0, 13.728, 13.337], ["Rh", 0.0, 7.714, 13.521], ["Rh", 0.0, 1.609, 14.31], ["Rh", 1.9, 9.498, 14.334], ["Rh", 1.9, 3.44, 14.717], ["Rh", 0.0, 11.316, 14.806], ["Rh", 0.0, 5.387, 15.093], ["Rh", 1.9, 13.098, 15.353], ["Rh", 1.9, 7.146, 15.48], ["Rh", 1.9, 1.107, 15.968], ["Rh", 0.0, 8.965, 16.068], ["Rh", 0.0, 3.001, 16.502], ["Rh", 1.9, 10.781, 16.665], ["Rh", 1.9, 4.822, 16.955], ["Rh", 0.0, 12.598, 17.197], ["Rh", 0.0, 6.643, 17.42], ["Rh", 0.0, 0.597, 17.734], ["Rh", 1.9, 8.434, 17.914], ["Rh", 1.9, 2.434, 18.283], ["Rh", 0.0, 10.242, 18.475], ["Rh", 0.0, 4.286, 18.788], ["Rh", 1.9, 12.082, 19.018], ["Rh", 1.9, 6.11, 19.26], ["Rh", 1.9, 0.071, 19.551], ["Rh", 0.0, 7.92, 19.796], ["Rh", 0.0, 1.913, 20.084], ["Rh", 1.9, 9.74, 20.303], ["Rh", 1.9, 3.749, 20.596], ["Rh", 0.0, 11.56, 20.843], ["Rh", 0.0, 5.581, 21.11], ["Rh", 1.9, 13.393, 21.375], ["Rh", 1.9, 7.402, 21.626], ["Rh", 1.9, 1.387, 21.888], ["Rh", 0.0, 9.22, 22.138]], "upper_crystal": {"fills_the_heights_above_A": 22.284, "vectors_A": [[3.8006, 0.0, 0.0], [1.9003, 13.8345, 0.0], [0.0, -6.0036, 0.261]], "atoms_A": [["Rh", 1.9, 6.092, 19.282]]}}, "notes_on_the_results": {"doubts": ["In the transmission's longer slab r²SCAN leaves a force of 0.12 eV/Å on a relaxed atom."]}, "run_times": ["r²SCAN relaxation between two leads, in our DFT code (124 atoms): 15 s on one H200.", "r²SCAN transmission in our DFT code (184 atoms): 2,707 s on one H200.", "PBEsol transmission in our DFT code (184 atoms): 846 s on one H200.", "LAK transmission in our DFT code (184 atoms): 5,812 s on one H200."]}